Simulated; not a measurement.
{"formula": "CoAl6Ge2", "space_group": "P-62m", "property": "orbital make-up of the electronic states", "method": {"name": "r²SCAN, with Löwdin's projections of the states", "program": "our DFT code", "known_error": "In our tests on 61 crystals, our DFT code and VASP agreed within 0.05 eV on a centre and 1 point on a share nine times in ten, but another choice of orbitals often changes a share by 10 to 60% of itself, and typically moves a centre by 0.1 eV, or by 0.3 for an early metal's d and 0.7 for a metal's p."}, "notes": ["Our DFT code projects the states on free atoms' orbitals, made orthogonal by Löwdin's method, and our own script averages over energy, so counts and shares are approximate.", "A shell's centre is the mean energy of the middle 80% of its filled states, over all its element's atoms, and its marks are the means around their 10% and 90% points. Its count includes its share of the bonds, so a formally empty shell has one too.", "Energies are from the Fermi level, and states are counted down to −12 eV, or −17 for Al 3p, Ge 4s and Ge 4p. A shell may have gaps between its marks, so its centre is a mean and needn't be a level. Weight in a distant band can pull a mark far out, and the centre too.", "Densities of states are of both spins, and are converged to about 5%, except beside narrow peaks and in dips. Those at the Fermi level are averaged over about 0.1 eV, so beside a steep edge they take in its tail.", "The rest of the states lies in shells that aren't named, such as most elements' outer s, or in no orbital, as between the atoms. Most metals' empty p shells aren't projected on, so their neighbours' counts and shares take in part of that weight.", "The remaining notes are on the crystal's structure and ground state.", "r²SCAN puts the magnetic metals Cr, Fe and Co too low in energy beside many of their compounds, so one that has been made can seem unstable, most of all where that element is among its competing phases."], "structure": {"cell": {"a": 6.615, "c": 3.74}, "sites": [["Co", "1a", 0, 0, 0], ["Al", "3f", 0.3665, 0, 0], ["Al", "3g", 0.7607, 0, 0.5], ["Ge", "2d", "1/3", "2/3", 0.5]], "relaxed_in": "r²SCAN", "starting_structure": "a calculated one from the Alexandria database"}, "values": {"filled_shells": {"Co 3d": {"electrons_per_atom": 8.1, "centre_eV": -2.21, "lower_mark_eV": -3.7, "upper_mark_eV": -1.2}, "Al 3p": {"electrons_per_atom": 1.9, "centre_eV": -4.79, "lower_mark_eV": -10.3, "upper_mark_eV": -1.1}, "Ge 4s": {"electrons_per_atom": 1.3, "centre_eV": -8.83, "lower_mark_eV": -11.8, "upper_mark_eV": -3.5}, "Ge 4p": {"electrons_per_atom": 3.1, "centre_eV": -3.8, "lower_mark_eV": -7.7, "upper_mark_eV": -1.1}}, "states_at_the_fermi_level_per_eV_per_atom": 0.17, "mean_states_per_eV_per_atom_in_ranges_from_the_fermi_level": {"−1.5 to 0 eV": 0.37, "−0.3 to 0 eV": 0.18, "0 to 0.3 eV": 0.18, "0 to 1.5 eV": 0.34}, "shares_at_the_fermi_level_percent": {"Al 3p": 41, "Ge 4p": 20, "Co 3d": 13, "Ge 4s": 1, "the rest": 25}, "states_at_the_fermi_level_per_eV_per_atom_of_its_element": {"Co 3d": 0.19, "Al 3p": 0.1, "Ge 4s": 0.008, "Ge 4p": 0.15}}, "ground_state": {"method": "r²SCAN", "program": "our DFT code", "energy_above_hull_meV_per_atom": 65, "magnetic_order": "none"}, "notes_on_the_results": {"notes": ["Within 1.5 eV of the Fermi level the density of states, per eV and atom and averaged over about 0.1 eV, is highest (0.79) at the lower end of that range. Within 1.5 eV of the Fermi level it is lowest (0.17) at the Fermi level."]}, "run_times": {"this_property": ["Our DFT code, r²SCAN single point with density of states (9 atoms, 360 k-points, 2,592-point k-mesh for the density of states): 10 s on 16 vCPUs (AMD EPYC)."]}}